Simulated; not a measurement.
{"material": "GaN with Sr on 12.5% of the cation sites and Hf on 12.5% of the cation sites, stress-free", "series": ["GaN with 6 X on cation sites and 6 Hf on cation sites, in a cell of 48 formula units, stress-free: the element X changes", "GaN with 6 Sr on cation sites and 6 X on cation sites, in a cell of 48 formula units, stress-free: the element X changes", "GaN with n Sr on cation sites and n Hf on cation sites, in a cell of 48 formula units, stress-free: the number n changes"], "method": "Plane-wave PAW DFT in our DFT code, with static nuclei, in a neutral periodic cell of 48 formula units, Ga36Sr6Hf6N48. Structures were searched with the learned potential PET-MAD, which also proposed the steps, and relaxed on r²SCAN+rVV10's forces at the k-point (¼, ¼, ¼). Values in r²SCAN, PBEsol and LDA are each relaxed again in that functional, on its own lattice, and HSE06's are single points on the r²SCAN+rVV10 structures. Energies, gaps and charges are taken on four k-points that include Γ, after a search for lower electronic states, which also tries spin in the main method, and in the others if the gap is narrow. A gap is between the last filled and the first empty level there, a defect's included. The smooth cutoff is centred at 570 eV, or 510 eV in HSE06. The cell's size and c/a are free, and it keeps its hexagonal or cubic shape. The cations are in one fixed quasi-random arrangement. Coordinations are Hoppe's effective ones, with their weighted bond lengths. The layered structure is the wurtzite's own cell, relaxed with each column's mean buckling held at zero, so it needn't be a minimum. Rock salt and zinc blende have a quasi-random arrangement of their own. Two cells' levels are lined up by the mean electrostatic potential at their N atoms. There is no vibrational, surface or interface energy.", "known_errors": ["The checks against measurements give mean differences, for r²SCAN+rVV10 unless another method is named. Our marks were set beforehand. A value's is in brackets, and changes between compositions or stresses have to be within 50% of their size, with 80% going the right way.", "The lattice constant a, against AlScN and GaScN films: 0.8% off on 13 values (mark 1%); the changes are 31% off; 9 of 9 go the right way. This met our marks.", "The ratio c/a, against AlScN, AlBN, GaScN and ZnMgO films: 0.9% off on 20 values (mark 1.5%); the changes are 33% off; 12 of 12 go the right way. This met our marks.", "The HSE06 gap, against AlScN, AlBN, AlYN and ZnMgO films: 12% off on 13 values (mark 10%); the changes are 39% off; 7 of 8 go the right way. This missed our marks.", "The dopant's share past which rock salt is lower than wurtzite, against where it first appears in films: 33% off on 4 values (mark 25%). This missed our marks. It's 49% against 35 to 40% in AlScN, 37% against 58% in ZnMgO, and 19% against 30% in AlCrN.", "Other dopants weren't checked, nor the effects of vacancies or strain.", "VASP's r²SCAN+rVV10 differs by 1% on 7 energies (of 339 meV per formula unit on average).", "In undoped crystals, on 33 energies (of 350 meV per formula unit on average), the differences from the RPA are 3% for r²SCAN+rVV10, 5% for r²SCAN, 9% for PBEsol, 6% for LDA and 4% for HSE06.", "A doped cell's stress-free phases are searched twice, the second time harder. So a lower form may remain.", "Another quasi-random arrangement of the dopants changed 36 energies between phases by 5% on average, and 27 meV per formula unit at most."], "energy_over_the_wurtzite_phase_meV_per_formula_unit": {"layered hexagonal (held flat)": {"r²SCAN+rVV10": 327.5, "r²SCAN": 334.8, "PBEsol": 302.6, "LDA": 311.9, "HSE06": 331.8, "methods_agree_on_the_sign": "yes"}, "zinc blende": {"r²SCAN+rVV10": 40.3, "r²SCAN": 40.9, "PBEsol": 36.0, "LDA": 35.4, "HSE06": 46.2, "methods_agree_on_the_sign": "yes"}}, "lowest_of_these": {"r²SCAN+rVV10": "wurtzite", "r²SCAN": "wurtzite", "PBEsol": "wurtzite", "LDA": "wurtzite", "HSE06": "wurtzite"}, "changes": {"from": "GaN, stress-free", "the layered hexagonal (held flat) phase's energy over the wurtzite phase's, in meV per formula unit": {"r²SCAN+rVV10": -162.7, "r²SCAN": -160.6, "PBEsol": -165.5, "LDA": -175.1, "HSE06": -157.9, "methods_agree_on_the_sign": "yes"}, "the zinc blende phase's energy over the wurtzite phase's, in meV per formula unit": {"r²SCAN+rVV10": 26.6, "r²SCAN": 26.9, "PBEsol": 24.4, "LDA": 24.6, "HSE06": 27.3, "methods_agree_on_the_sign": "yes"}, "the wurtzite phase's gap, in eV": {"r²SCAN+rVV10": -1.21, "r²SCAN": -1.19, "PBEsol": -1.08, "LDA": -1.16, "HSE06": -1.29, "methods_agree_on_the_sign": "yes"}, "the wurtzite phase's last filled and first empty levels, in eV": {"HSE06": [0.6, -0.69]}}, "phases": {"wurtzite": {"search": "PET-MAD relaxed 51 starts, of which 51 kept this phase, and r²SCAN+rVV10 refined 2.", "r²SCAN+rVV10": {"a_A": 3.329, "c_A": 5.311, "c_over_a": 1.595, "mean_u": 0.3824, "least_and_most_buckling_of_a_column_A": [0.24, 0.8], "volume_per_cation_site_A3": 25.49, "by_element": {"Ga": {"coordination": 3.9, "bond_A": 1.961, "bader_charge_e": 1.63}, "Hf": {"coordination": 4.0, "bond_A": 2.056, "bader_charge_e": 2.32}, "Sr": {"coordination": 4.1, "bond_A": 2.405, "bader_charge_e": 1.44}, "N": {"coordination": 3.5, "bond_A": 1.978, "bader_charge_e": -1.69}}}, "r²SCAN": {"a_A": 3.338, "c_A": 5.326}, "PBEsol": {"a_A": 3.332, "c_A": 5.315}, "LDA": {"a_A": 3.3, "c_A": 5.266}, "gap_eV": {"r²SCAN+rVV10": 1.16, "r²SCAN": 1.17, "PBEsol": 0.81, "LDA": 0.97, "HSE06": 1.97}}, "layered hexagonal (held flat)": {"r²SCAN+rVV10": {"a_A": 3.475, "c_A": 4.767, "c_over_a": 1.372, "mean_u": 0.5, "least_and_most_buckling_of_a_column_A": [0.0, 0.0], "volume_per_cation_site_A3": 24.93, "by_element": {"Ga": {"coordination": 3.6, "bond_A": 1.968, "bader_charge_e": 1.64}, "Hf": {"coordination": 4.6, "bond_A": 2.106, "bader_charge_e": 2.37}, "Sr": {"coordination": 4.7, "bond_A": 2.404, "bader_charge_e": 1.42}, "N": {"coordination": 3.3, "bond_A": 1.994, "bader_charge_e": -1.71}}}, "r²SCAN": {"a_A": 3.477, "c_A": 4.816}, "PBEsol": {"a_A": 3.481, "c_A": 4.758}, "LDA": {"a_A": 3.451, "c_A": 4.701}, "gap_eV": {"r²SCAN+rVV10": 1.22, "r²SCAN": 1.26, "PBEsol": 0.77, "LDA": 0.93, "HSE06": 2.05}, "last_filled_and_first_empty_levels'_shifts_from_the_wurtzite_phase_eV": {"HSE06": [-0.16, -0.07]}}, "rock salt": {"search": "PET-MAD relaxed 27 starts, of which 0 kept this phase, and r²SCAN+rVV10 refined 2.", "not_found": "In r²SCAN+rVV10 it distorted past our own limit of 0.40 Å rms. It ended 0.54 Å rms from that lattice's sites. That end lies at +439.2 meV per formula unit from the wurtzite phase."}, "zinc blende": {"search": "PET-MAD relaxed 51 starts, of which 51 kept this phase, and r²SCAN+rVV10 refined 2.", "r²SCAN+rVV10": {"a_A": 4.67, "volume_per_cation_site_A3": 25.46, "by_element": {"Ga": {"coordination": 3.9, "bond_A": 1.966, "bader_charge_e": 1.61}, "Hf": {"coordination": 3.9, "bond_A": 2.043, "bader_charge_e": 2.29}, "Sr": {"coordination": 4.0, "bond_A": 2.396, "bader_charge_e": 1.44}, "N": {"coordination": 3.6, "bond_A": 1.982, "bader_charge_e": -1.68}}}, "r²SCAN": {"a_A": 4.682}, "PBEsol": {"a_A": 4.673}, "LDA": {"a_A": 4.629}, "gap_eV": {"r²SCAN+rVV10": 1.24, "r²SCAN": 1.24, "PBEsol": 0.84, "LDA": 1.0, "HSE06": 2.08}, "last_filled_and_first_empty_levels'_shifts_from_the_wurtzite_phase_eV": {"HSE06": [-0.22, -0.1]}}}, "r²SCAN+rVV10_structure_of_the_wurtzite_phase": {"cell_A": [[9.987, 0.0, 0.0], [0.0, 11.532, 0.0], [0.0, 0.0, 10.623]], "fractional_positions": {"Ga": "0.9969 0.9984 0.9965; 0.1574 0.2569 0.0025; 0.9991 0.1622 0.2493; 0.1571 0.4103 0.2513; 0.9959 0.9996 0.5028; 0.1486 0.2609 0.4988; 0.9903 0.1693 0.7460; 0.1521 0.4179 0.7445; 0.9979 0.4982 0.9942; 0.9963 0.6697 0.2593; 0.1584 0.9260 0.2626; 0.9913 0.5022 0.5066; 0.1504 0.7532 0.5024; 0.9891 0.6646 0.7432; 0.1557 0.9085 0.7462; 0.3275 0.1782 0.2596; 0.5063 0.4111 0.2620; 0.5113 0.2521 0.4939; 0.3241 0.4931 0.0191; 0.5091 0.7367 0.0026; 0.5100 0.9265 0.2647; 0.5170 0.7487 0.4984; 0.5101 0.8981 0.7434; 0.8355 0.2506 0.9907; 0.6736 0.1587 0.2594; 0.6769 0.9955 0.5062; 0.8350 0.2448 0.5030; 0.6718 0.1654 0.7367; 0.8384 0.4151 0.7475; 0.6741 0.5007 0.9997; 0.8351 0.7489 0.9921; 0.8374 0.9236 0.2569; 0.6813 0.5022 0.5053; 0.8376 0.7544 0.5044; 0.6831 0.6676 0.7449; 0.8443 0.9139 0.7467", "Hf": "0.1453 0.7467 0.0073; 0.5054 0.2659 0.0154; 0.3313 0.6709 0.2371; 0.3244 0.4917 0.4811; 0.8404 0.4108 0.2472; 0.6758 0.6718 0.2466", "Sr": "0.3369 0.9967 0.0003; 0.3384 0.0093 0.4926; 0.3167 0.1587 0.7420; 0.5040 0.4119 0.7465; 0.3354 0.6804 0.7594; 0.6697 0.0013 0.9811", "N": "0.9994 0.0028 0.1859; 0.1559 0.2514 0.1891; 0.9964 0.1638 0.4347; 0.1383 0.4203 0.4305; 0.0008 0.0069 0.6877; 0.1249 0.2668 0.6771; 0.9981 0.1659 0.9369; 0.1620 0.4212 0.9411; 0.0048 0.5072 0.1844; 0.1530 0.7583 0.2014; 0.9918 0.6618 0.4401; 0.1358 0.9055 0.4367; 0.9938 0.5029 0.6907; 0.1310 0.7549 0.6802; 0.9873 0.6546 0.9329; 0.1411 0.9031 0.9335; 0.3339 0.0063 0.2359; 0.5092 0.2486 0.2106; 0.3266 0.2233 0.4340; 0.5210 0.4226 0.4448; 0.3331 0.9537 0.7127; 0.5187 0.2248 0.6642; 0.3319 0.2055 0.9627; 0.4979 0.4370 0.9771; 0.3315 0.4880 0.2149; 0.5062 0.7590 0.1932; 0.3314 0.6734 0.4359; 0.5353 0.9012 0.4385; 0.3000 0.4886 0.6618; 0.5380 0.7455 0.6720; 0.3263 0.6608 0.0053; 0.5030 0.8723 0.9195; 0.6721 0.0004 0.2080; 0.8336 0.2421 0.1832; 0.6754 0.1625 0.4402; 0.8358 0.4114 0.4391; 0.6779 0.9961 0.6957; 0.8318 0.2522 0.6865; 0.6669 0.2042 0.9189; 0.8364 0.4160 0.9427; 0.6696 0.4979 0.1927; 0.8442 0.7572 0.1855; 0.6818 0.6621 0.4355; 0.8376 0.9156 0.4426; 0.7009 0.5127 0.6827; 0.8371 0.7537 0.6872; 0.6751 0.6589 0.9444; 0.8607 0.8996 0.9274"}}, "notes_on_the_results": {"doubts": ["In the r²SCAN+rVV10 relaxation's own k-point and electronic state, the zinc blende phase lies at 38.2 meV per formula unit, and not 40.3."]}, "run_times": ["one phase's search with PET-MAD, and its r²SCAN+rVV10 relaxations in our DFT code, 6 runs (96 atoms): 197 to 770 s each on 8 vCPUs (AMD EPYC 9755, Intel Xeon).", "one route's r²SCAN+rVV10 relaxations and elastic bands in our DFT code, with starts and steps from PET-MAD (96 atoms): 1,207 s on 8 vCPUs (AMD EPYC 9755).", "r²SCAN+rVV10 single points in our DFT code, with a search for lower electronic states and Bader charges (96 atoms): 1,588 s on 8 vCPUs (AMD EPYC 9755).", "the phases, bands and saddle relaxed again in r²SCAN, in our DFT code, with steps from PET-MAD (96 atoms): 972 s on 8 vCPUs (AMD EPYC 9755).", "r²SCAN single points in our DFT code, with a search for lower electronic states (96 atoms): 541 s on 8 vCPUs (AMD EPYC 9755).", "the phases, bands and saddle relaxed again in PBEsol, in our DFT code, with steps from PET-MAD (96 atoms): 846 s on 8 vCPUs (AMD EPYC 9755).", "PBEsol single points in our DFT code, with a search for lower electronic states (96 atoms): 143 s on 8 vCPUs (AMD EPYC 9755).", "the phases, bands and saddle relaxed again in LDA, in our DFT code, with steps from PET-MAD (96 atoms): 775 s on 8 vCPUs (AMD EPYC 9755).", "LDA single points in our DFT code, with a search for lower electronic states (96 atoms): 109 s on 8 vCPUs (AMD EPYC 9755).", "HSE06 single points in our DFT code, with a search for lower electronic states (96 atoms): 133 s on one H100."]}